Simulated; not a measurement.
{"formula": "AgHgPO4", "space_group": "Fdd2", "property": "effective masses", "method": {"name": "r²SCAN without spin–orbit coupling or phonons, as the bare bands' conductivity masses, averaged over each edge's carriers at 300 K", "program": "The DFT code and BoltzTraP2 26.3.1"}, "notes": ["A carrier's mass is the harmonic mean over directions.", "The distance to the next band is the least at one k-point, among the states within 0.1 eV of the edge.", "Spin–orbit coupling on its heavy atoms can change the masses markedly.", "Coordinates of k are in the reciprocal axes of the conventional cell.", "The remaining notes are on the crystal's structure and ground state.", "r²SCAN puts Cu's and Ag's filled d levels too high, so such a compound's gap is typically 0.8 to 1.5 eV too narrow, and can close."], "caution": "Some of these results are doubtful; see the notes after them.", "values": {"electron_mass_mₑ": 0.49, "electron_masses_by_direction_mₑ": {"along b": 0.31, "along c": 0.63, "along a": 0.76}, "electron_density_of_states_mass_mₑ": 0.52, "effective_density_of_conduction_states_at_300_K_per_cm3": 9.5e+18, "conduction_bottom_at": "Γ", "distance_to_the_next_conduction_band_eV": 2.18, "hole_mass_mₑ": 3.1, "hole_masses_by_direction_mₑ": {"along a": 2.2, "along c": 3.7, "along b": 4.3}, "hole_density_of_states_mass_mₑ": 5.7, "effective_density_of_valence_states_at_300_K_per_cm3": 3.4e+20, "valence_top_at": "near k = (0.66, 0, 0)", "distance_to_the_next_valence_band_eV": 0.18}, "structure": {"cell": {"a": 5.869, "b": 11.789, "c": 11.086}, "sites": [["Ag", "8a", 0, 0, 0], ["Hg", "8a", 0, 0, 0.3898], ["P", "8a", 0, 0, 0.6979], ["O", "16b", 0.088, 0.1805, 0.0271], ["O", "16b", 0.1167, 0.3298, 0.86]], "relaxed_in": "r²SCAN", "starting_structure": "a calculated one, made by putting other elements into a structure from the Materials Project or the Crystallography Open Database and relaxing it with the learned potential PET-OMat"}, "ground_state": {"method": "r²SCAN", "program": "dft", "energy_above_hull_meV_per_atom": 9, "magnetic_order": "none"}, "notes_on_the_results": {"notes": ["The gap of these bands, 0.76 eV, is well under HSE06's with spin–orbit coupling, 1.85, so their edges may be other states than the real ones, or have other shapes."], "on_the_method": {"known_error": "We have no test on bands as narrow as its holes', whose masses depend strongly on the functional, and whose real carriers often hop as small polarons."}}, "run_times": {"this_property": ["r²SCAN single point with band energies, 5 runs (14 atoms, 160 k-points): from 9 s (bands at 185 k-points) to 22 s (bands at 320 k-points) on 16 vCPUs, summing to 84 s.", "r²SCAN single point with band energies, 2 runs (14 atoms, 160 k-points): 18 s (bands at 1 k-point) and 28 s (bands at 27 k-points) on 4 vCPUs (Intel Xeon).", "BoltzTraP2, band interpolation and Boltzmann transport (14 atoms, 3 bands, 521 irreducible k-points): 37 s on 4 vCPUs (AMD EPYC).", "Together these used 28 vCPU-minutes."]}}